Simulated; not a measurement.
{"formula": "Ti2Ir5AlB2", "space_group": "P4/mbm", "property": "a calculation that gave no result", "of": {"calculation": "a calculation of field gradients", "settings": {"element": "Ir", "spin_orbit": false}}, "method": {"name": "a calculation of field gradients, for the crystal as relaxed in r²SCAN", "program": "dft"}, "caution": "The crystal's structure or ground state is in some doubt; see the notes after the results.", "structure": {"cell": {"a": 9.176, "c": 3.039}, "sites": [["Ti", "4g", 0.1758, 0.6758, 0], ["Ir", "2c", 0, 0.5, 0.5], ["Ir", "8j", 0.0714, 0.2143, 0.5], ["Al", "2a", 0, 0, 0], ["B", "4g", 0.3759, 0.8759, 0]], "relaxed_in": "r²SCAN", "starting_structure": "a calculated one from the Alexandria database"}, "ground_state": {"method": "r²SCAN", "program": "dft", "energy_above_hull_meV_per_atom": 71, "magnetic_order": "antiferromagnetic", "kind_of_order_is_decided_in_this_method": false}, "notes_on_the_results": {"notes": ["The electrons settled in another state when they were calculated again.", "The remaining notes are on the crystal's structure and ground state.", "The magnetic order is undecided, since the lowest states are too close to rank with confidence. DFT often gives a metal weak moments that the real one lacks, so this one's may not be real."]}, "run_times": {"this_calculation": ["r²SCAN single point with electric field gradients, 2 runs (20 atoms, 352 k-points, spin-polarised, 800 eV cutoff): 8.3 to 17 min each on 16 vCPUs."]}}